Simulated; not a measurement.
{"formula": "YbPt3Ga2", "space_group": "P6/mmm", "property": "plasma frequency and Fermi velocity", "method": {"name": "r²SCAN", "program": "The DFT code and BoltzTraP2 26.3.1", "known_error": "In our tests on 28 metals, its plasma frequencies missed the measured ones by 13% in the median and were mostly too high, most of all in the magnets Fe and FeSn, at 1.7 and 2.6 times the measured."}, "notes": ["BoltzTraP2 interpolated the bands from 171 irreducible k-points. The sums over the Fermi surface are at 300 K, without spin–orbit coupling. The plasma frequency is Drude's, unscreened. All electrons are taken to have one mean free path λ, which isn't calculated. Correlations that make electrons heavier are left out.", "The remaining notes are on the crystal's structure and ground state.", "r²SCAN binds trivalent Yb too weakly, by about 0.6 eV for each Yb atom beyond its usual error, and divalent YbCl₂ by 0.4, in our tests against measurement. It also puts Yb's filled 4f levels too high, which narrows the gap of a compound of divalent Yb or closes it."], "caution": "The crystal's structure or ground state is in some doubt; see the notes after the results.", "structure": {"cell": {"a": 5.553, "c": 3.966}, "sites": [["Yb", "1a", 0, 0, 0], ["Pt", "3g", 0.5, 0, 0.5], ["Ga", "2c", "1/3", "2/3", 0]], "relaxed_in": "r²SCAN", "starting_structure": "a calculated one from the Open Quantum Materials Database"}, "values": {"plasma_frequency_eV": 4.13, "rms_fermi_velocity_1e5_m_per_s": 5.27, "resistivity_times_mean_free_path_1e-16_ohm_m2": 17.4, "lowest_plasma_frequency_eV": 2.48, "highest_plasma_frequency_eV": 6.23, "resistivity_times_mean_free_path_along_best_axis_1e-16_ohm_m2": 8.28, "resistivity_times_mean_free_path_along_worst_axis_1e-16_ohm_m2": 38.9}, "ground_state": {"method": "r²SCAN", "program": "dft", "energy_above_hull_meV_per_atom": 3, "magnetic_order": "none"}, "notes_on_the_results": {"notes": ["The plasma frequency is 2.48 eV in the ab plane and 6.23 along c, with a root mean square of 4.13. On their own k-mesh, these sums have 0.42 states per eV and atom at the Fermi level.", "The resistivity times λ is 38.9 × 10⁻¹⁶ Ω m² in the ab plane and 8.28 along c, with a harmonic mean of 17.4.", "The remaining notes are on the crystal's structure and ground state.", "Spin–orbit coupling takes the ground state's density of states at the Fermi level from 0.46 to 0.97 per eV per atom. So large a change may come from a sharp peak, and is then unreliable."]}, "run_times": {"this_property": ["r²SCAN single point with band energies, 3 runs (6 atoms, 490 k-points): from 29 s (bands at 84 k-points) to 33 s (bands at 320 k-points) on 4 vCPUs (Intel Xeon), summing to 91 s.", "BoltzTraP2, band interpolation and Boltzmann transport, 2 runs (6 atoms, 12 bands): 26 s (171 irreducible k-points) and 27 s (84 irreducible k-points) on 4 vCPUs (AMD EPYC).", "Together these used 9.6 vCPU-minutes."]}}